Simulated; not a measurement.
{"formula": "SrMoF7", "space_group": "P2_1", "property": "relaxed structure and formation energy", "method": {"name": "r²SCAN+U (U = 2.7 eV on Mo)", "program": "dft", "known_error": "On oxides and halides with a U in our tests, it missed measured formation enthalpies by 0.03 eV per atom and volumes by 1% on average. Its competing phases and elements may have used any of our builds. Put on one zero, their energies agreed within 0.13 meV per atom in nine of ten, but about one magnetic run in fifty ended in another state."}, "notes": ["A learned potential took the relaxation's first steps, and DFT finished it. No distortion of lower symmetry was looked for, except any that an order of spins or orbitals brings, so the crystal may be unstable against one.", "The hull is built from a list of measured and predicted phases of these elements, in the same method. Most of those were relaxed by a learned potential and then loosely by DFT, which in a few left the potential's cell as it was.", "The energies of the metals with a U, and of O₂, F₂ and Cl₂, each have a shift that is fitted to measured formation enthalpies.", "In our tests on fluorides of Cr and Co, the method favoured the metal's higher valence by about 0.2 eV per metal atom, which bears on the energy above the hull.", "A label such as F1 counts that element's sites, in the structure's order.", "The formation energy is relative to fcc Sr (ferromagnetic in r²SCAN, unlike the real metal; the moments lower that metal by about 8 meV per Sr atom), Mo's fitted energy and F₂'s fitted energy.", "The gap in r²SCAN+U may be too narrow, but a U on Mo or W can also open a gap in a crystal that is really a metal.", "r²SCAN+U can choose the wrong magnetic order, or give one to a crystal that really has none.", "A U can give moments to a compound with one d electron that really has none, as it does the metal SrVO₃, and VO₂, whose ions really pair.", "With a U, an order of the d orbitals can distort a crystal far more than it really does."], "caution": "Some of these results are doubtful; see the notes after them.", "structure": {"cell": {"a": 4.887, "b": 7.178, "c": 6.654, "beta": 95}, "sites": [["Sr", "2a", 0.0334, 0, 0.3129], ["Mo", "2a", 0.4624, 0.9955, 0.7795], ["F", "2a", 0.1708, 0.9812, 0.9515], ["F", "2a", 0.1949, 0.8224, 0.6368], ["F", "2a", 0.2004, 0.1807, 0.6486], ["F", "2a", 0.302, 0.2836, 0.198], ["F", "2a", 0.309, 0.7107, 0.2279], ["F", "2a", 0.364, 0.5101, 0.9441], ["F", "2a", 0.4324, 0.4987, 0.4982]], "relaxed_in": "r²SCAN+U (U = 2.7 eV on Mo)", "before_relaxation": {"source": "a guess, made by putting other elements into another crystal's structure, and relaxing or resizing it with learned potentials", "space_group": "P2_1/m", "cell": {"a": 4.871, "b": 7.196, "c": 6.686, "beta": 94.75}, "sites": [["Sr", "2e", 0.0342, 0.25, 0.3133], ["Mo", "2e", 0.4636, 0.25, 0.7759], ["F", "2e", 0.1771, 0.25, 0.9525], ["F", "2e", 0.5738, 0.25, 0.5009], ["F", "2e", 0.6536, 0.25, 0.0433], ["F", "4f", 0.1922, 0.0758, 0.64], ["F", "4f", 0.3224, 0.529, 0.2202]]}}, "values": {"formation_energy_eV_per_atom": -3.216, "energy_above_hull_meV_per_atom": 0, "band_gap_eV": 1.68, "gap_is_direct": false, "least_direct_gap_eV": 1.69, "density_g_per_cm3": 4.52, "volume_Å3_per_atom": 12.92, "magnetic_order": "ferromagnetic", "kind_of_order_is_decided_in_this_method": false, "net_moment_μB_per_formula_unit": 1.0, "dimensions_of_bonding": 3, "is_polar": true, "nearest_neighbours_Å": {"Mo–F": 1.91, "Sr–F": 2.47}, "neighbours": {"Sr": "10 F at 2.47 to 2.80 Å", "Mo": "7 F at 1.91 to 1.99 Å", "F1, F4, F5 and F6": "1 Mo at 1.91 to 1.96 Å and 1 Sr at 2.47 to 2.57 Å", "F2, F3 and F7": "1 Mo at 1.96 to 1.99 Å and 2 Sr at 2.57 to 2.80 Å"}, "shortest_distances_of_other_pairs_Å": {"Sr–Mo": 3.59}, "lowest_mixture_of_other_formulas": [{"formula": "SrMoF6", "space_group": "C2/m", "share_of_atoms": 0.444, "formation_energy_eV_per_atom": -3.314, "structure_is_by_analogy": true}, {"formula": "MoF6", "space_group": "Pnma", "share_of_atoms": 0.389, "formation_energy_eV_per_atom": -2.567, "structure_is_from": "the Materials Project"}, {"formula": "SrF2", "space_group": "Fm-3m", "share_of_atoms": 0.167, "formation_energy_eV_per_atom": -4.254, "structure_is_from": "the Materials Project"}], "energy_above_that_mixture_meV_per_atom": -35}, "notes_on_the_results": {"notes": ["The lowest orders that were compared lie within 1 meV per magnetic atom of each other, so in this method the crystal would order only below about 10 K, if at all, unless other pairs of spins couple more strongly.", "The crystal's relaxation began in space group P2_1/m with 18 atoms in the primitive cell, and didn't keep that symmetry.", "Through its 10 F, Sr shares a face with 1 Mo, edges with 2 Sr, and corners with 2 Sr and 7 Mo. Through its 7 F, Mo shares a face with 1 Sr, and corners with 7 Sr.", "No other structure of this formula was found to lie lower.", "The magnetic order is undecided, since the lowest states are too close to rank with confidence.", "Occupations of the d shells' natural orbitals, out of 1 for each spin, with U = 2.7 eV on Mo: Mo, majority 0.97, 0.33, 0.32, 0.30, 0.28 and minority 0.31, 0.30, 0.29, 0.24, 0.19.", "The electrons with a U may settle in several states, and this is the lowest that a search found in this cell. The orbitals with a U have less symmetry than the starting structure, and the atoms were free to follow.", "The band gap is indirect, from a point near k = (0.13, 0, 0.31) to Γ. Both edges of the gap belong to the majority spin. The least direct gap within one spin lies at a point near k = (0.02, 0, 0.26). Here k is in the reciprocal axes of the conventional cell."]}, "run_times": {"relaxation_and_ground_state": ["The learned potential PET-MAD, first guess at the structure, which DFT may not use (18 atoms): 10 s on 4 vCPUs (AMD EPYC).", "r²SCAN+U single point, 12 runs (18 atoms): from 12 s (36 k-points, light settings) to 31 s (40 k-points, spin-polarised) on 4 vCPUs (AMD EPYC), summing to 4.3 min.", "r²SCAN+U single point, 11 runs (spin-polarised, light settings): from 11 s (18 atoms, 36 k-points) to 17 s (36 atoms, 16 k-points) on 16 vCPUs (AMD EPYC), summing to 2.7 min.", "r²SCAN+U search for the lowest filling of the orbitals, 3 runs (18 atoms, 12 k-points, spin-polarised, light settings): 13 s to 3.7 min each on 4 vCPUs (AMD EPYC), summing to 5.5 min.", "r²SCAN+U relaxation, 5 runs (spin-polarised): from 12 s (18 atoms, 40 k-points, 2 steps) to 43 s (36 atoms, 84 k-points, 2 steps) on 16 vCPUs (AMD EPYC), summing to 2.5 min.", "r²SCAN+U single point with band energies, 2 runs (18 atoms, 168 k-points, spin-polarised): 32 s (bands at 33 k-points) and 50 s (bands at 109 k-points) on 16 vCPUs (AMD EPYC).", "Together these used 2.4 vCPU-hours."]}}